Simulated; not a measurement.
{"formula": "CsUO3Cl", "space_group": "P2_1/m", "property": "Raman spectrum", "method": {"name": "harmonic modes at Γ, from force constants, Born charges and Raman tensors by perturbation theory in r²SCAN, with Placzek's formula for a powder's areas at 532 nm and 300 K, off resonance", "program": "The DFT code, with our own scripts for the modes, their symmetries and their areas", "known_error": "In our tests on 40 insulators, half of 110 measured Raman lines were met within 1.4%, and nine in ten within 7%; the line of largest area was the one that is measured strongest in 8 of 10 crystals (whose spectra we took from memory), and no efficiency was set against a measured one."}, "notes": ["Strongest means of largest area. Widths aren't calculated, and a narrow line may stand taller.", "Only a few kinds of bond are examined in naming a mode's motion, so it may also stretch others.", "The vibrations are calculated without spin–orbit coupling, which can shift them with such heavy atoms.", "The remaining notes are on the crystal's structure and ground state.", "Where empty 5f levels set the gap, that in r²SCAN can be far narrower than a hybrid functional's, and we haven't tested it against measurement.", "With spin–orbit coupling a gap in r²SCAN is usually too narrow, so it needn't be nearer the real one than the gap without."], "caution": "Some of these results are doubtful; see the notes after them.", "values": {"lines_allowed_by_symmetry": 18, "strongest_line_cm-1": 795, "strongest_line_percent_of_area": 30, "strongest_line_efficiency_1e-9_per_cm_per_sr": 320, "total_efficiency_1e-9_per_cm_per_sr": 1100, "lines": [{"frequency_cm-1": 33, "symmetry": "Ag", "area_percent_of_strongest": null, "kinetic_energy_and_motion": "Cs 48%, U 33%"}, {"frequency_cm-1": 50, "symmetry": "Bg", "area_percent_of_strongest": 1, "kinetic_energy_and_motion": "Cs 95%"}, {"frequency_cm-1": 57, "symmetry": "Ag", "area_percent_of_strongest": 13, "kinetic_energy_and_motion": "Cs 96%"}, {"frequency_cm-1": 83, "symmetry": "Ag", "area_percent_of_strongest": 9, "kinetic_energy_and_motion": "Cs 53%, U 31%"}, {"frequency_cm-1": 86, "symmetry": "Bg", "area_percent_of_strongest": 3, "kinetic_energy_and_motion": "U 70%, Cl 20%"}, {"frequency_cm-1": 104, "symmetry": "Ag", "area_percent_of_strongest": 4, "kinetic_energy_and_motion": "Cl 68%, U 15%"}, {"frequency_cm-1": 113, "symmetry": "Bg", "area_percent_of_strongest": 6, "kinetic_energy_and_motion": "Cl 79%, U 19%"}, {"frequency_cm-1": 131, "symmetry": "Ag", "area_percent_of_strongest": 42, "kinetic_energy_and_motion": "U 66%, O 20%"}, {"frequency_cm-1": 183, "symmetry": "Ag", "area_percent_of_strongest": 2, "kinetic_energy_and_motion": "O 87%"}, {"frequency_cm-1": 190, "symmetry": "Ag", "area_percent_of_strongest": 8, "kinetic_energy_and_motion": "O 62%, Cl 37%"}, {"frequency_cm-1": 196, "symmetry": "Ag", "area_percent_of_strongest": 13, "kinetic_energy_and_motion": "Cl 55%, O 42%"}, {"frequency_cm-1": 214, "symmetry": "Bg", "area_percent_of_strongest": 13, "kinetic_energy_and_motion": "O 98%"}, {"frequency_cm-1": 260, "symmetry": "Bg", "area_percent_of_strongest": 5, "kinetic_energy_and_motion": "O 93%"}, {"frequency_cm-1": 266, "symmetry": "Ag", "area_percent_of_strongest": 20, "kinetic_energy_and_motion": "O 70%, U 26%"}, {"frequency_cm-1": 452, "symmetry": "Ag", "area_percent_of_strongest": 56, "kinetic_energy_and_motion": "O 98%"}, {"frequency_cm-1": 547, "symmetry": "Bg", "area_percent_of_strongest": 24, "kinetic_energy_and_motion": "O 100%"}, {"frequency_cm-1": 795, "symmetry": "Ag", "area_percent_of_strongest": 100, "kinetic_energy_and_motion": "O 99%; stretches U–O"}, {"frequency_cm-1": 829, "symmetry": "Ag", "area_percent_of_strongest": 14, "kinetic_energy_and_motion": "O 88%; stretches U–O"}], "optical_modes_by_where_symmetry_allows_them": {"Raman": "12Ag + 6Bg", "infrared": "5Au + 10Bu"}, "mean_electronic_permittivity": 3.3}, "structure": {"cell": {"a": 7.835, "b": 4.138, "c": 8.89, "beta": 105.58}, "sites": [["Cs", "2e", 0.148, 0.25, 0.2527], ["U", "2e", 0.3815, 0.25, 0.8309], ["O", "2e", 0.175, 0.25, 0.8894], ["O", "2e", 0.5529, 0.25, 0.0815], ["O", "2e", 0.5742, 0.25, 0.7548], ["Cl", "2e", 0.7796, 0.25, 0.4082]], "relaxed_in": "r²SCAN", "starting_structure": "a measured one from the Crystallography Open Database"}, "ground_state": {"method": "r²SCAN", "program": "dft", "energy_above_hull_meV_per_atom": 0, "magnetic_order": "none"}, "notes_on_the_results": {"notes": ["Its lines under 50 cm⁻¹ aren't counted among the strongest, in the shares or in the efficiencies. They lie close to the laser's own line, and their areas go nearly as the inverse square of an unsure frequency. As calculated, and in percent of the strongest line above 50 cm⁻¹, the area is under 1 at 33 cm⁻¹.", "In the vibration at 795 cm⁻¹, with the largest move of an atom taken as 0.1 Å, the first-order changes of length include +0.05 to +0.10 Å for U–O (1.81 to 1.83 Å long) and −0.06 to −0.04 Å for Cs–O (3.02 to 3.29 Å long, and changing most at 3.29).", "For the three strongest lines above 50 cm⁻¹, the sites with at least 15% of the kinetic energy are: O1 (76%) and O3 (23%) in the Ag line at 795 cm⁻¹; O2 (97%) in the Ag line at 452 cm⁻¹; U (66%) in the Ag line at 131 cm⁻¹. An element's sites are numbered in the structure's order.", "With a least direct gap of only 2.10 eV in r²SCAN, the Raman strengths are rough, and in our test a gap of 1.2 eV gave ZnO the wrong strongest line. They grow fast as a gap narrows, so any error in the gap shows in them, and a laser of 2.33 eV that is near the real gap, or above it, gives other strengths, by resonance.", "A compound of uranium(VI) may be coloured, and near resonance with the laser, even where its calculated gap is wide. In our own test HSE06 gave Cs₂UO₂Cl₄, in space group C2/m, a gap of 4.2 eV, whereas that crystal starts to absorb at 2.5 eV (as quoted by Oher et al., arXiv:1912.05408).", "A separate calculation of its harmonic spectrum, by frozen waves, found no imaginary mode at its own wavevectors."]}, "run_times": {"this_property": ["r²SCAN DFPT Γ-point phonons, permittivity and Born charges with their ground state (12 atoms, 60 k-points, 240-point k-mesh for the field's response in a reduced basis, 720-point k-mesh for the sum of the electric susceptibility): 7.0 min on 16 vCPUs (AMD EPYC).", "r²SCAN DFPT Raman tensors and χ⁽²⁾ with their ground state, 2 runs (12 atoms): 9.1 min (54 k-points, 96-point k-mesh for the field's response in a reduced basis) and 13 min (128 k-points, 128-point k-mesh for the field's response in a reduced basis) on 16 vCPUs (Intel Xeon).", "Together these used 7.9 vCPU-hours."]}}